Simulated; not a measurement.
{"formula": "Ca3Ga4", "space_group": "Immm", "property": "relaxed structure and formation energy", "method": {"name": "r²SCAN", "program": "dft", "known_error": "On alloys and other crystals with few anions or none in our tests, it missed measured formation enthalpies by 0.05 eV per atom and volumes by 1.5% on average. Its competing phases and elements may have used one too. Put on one zero, their energies agreed within 0.13 meV per atom in nine of ten, but about one magnetic run in fifty ended in another state."}, "notes": ["A learned potential took the relaxation's first steps, and DFT finished it. No distortion of lower symmetry was looked for, except any that an order of spins or orbitals brings, so the crystal may be unstable against one.", "The hull is built from a list of measured and predicted phases of these elements, in the same method. Most of those were relaxed by a learned potential and then loosely by DFT, which in a few left the potential's cell as it was.", "The states at the Fermi level are averaged over about 0.1 eV.", "A label such as Ca1 counts that element's sites, in the structure's order.", "The formation energy is relative to fcc Ca and α-Ga.", "Our list of phases has no other structure of this formula, so none was compared."], "structure": {"cell": {"a": 4.362, "b": 4.267, "c": 18.609}, "sites": [["Ca", "2a", 0, 0, 0], ["Ca", "4j", 0.5, 0, 0.3147], ["Ga", "4i", 0, 0, 0.434], ["Ga", "4j", 0.5, 0, 0.1378]], "relaxed_in": "r²SCAN", "before_relaxation": {"source": "a calculated one from the Alexandria database", "space_group": "Immm", "cell": {"a": 4.108, "b": 4.372, "c": 19.224}, "sites": [["Ca", "2a", 0, 0, 0], ["Ca", "4j", 0.5, 0, 0.3117], ["Ga", "4i", 0, 0, 0.4344], ["Ga", "4j", 0.5, 0, 0.1392]]}}, "values": {"formation_energy_eV_per_atom": -0.553, "energy_above_hull_meV_per_atom": 12, "cohesive_energy_eV_per_atom": 3.07, "band_gap_eV": 0.0, "states_at_fermi_level_per_eV_per_atom": 0.53, "unenhanced_sommerfeld_coefficient_mJ_per_K2_per_mol_of_atoms": 1.26, "density_g_per_cm3": 3.83, "volume_Å3_per_atom": 24.74, "magnetic_order": "none", "dimensions_of_bonding": 3, "is_polar": false, "nearest_neighbours_Å": {"Ga–Ga": 2.46, "Ca–Ga": 3.11}, "neighbours": {"Ca1": "12 Ga (8 at 3.29 and 4 at 3.37 Å)", "Ca2": "7 Ga (2 at 3.11, 4 at 3.18 and 1 at 3.29 Å) and 4 Ca at 3.89 Å", "Ga1": "3 Ga (1 at 2.46 and 2 at 2.52 Å) and 6 Ca (2 at 3.11 and 4 at 3.29 Å)", "Ga2": "2 Ga at 2.52 Å (116° apart) and 7 Ca (4 at 3.18, 1 at 3.29 and 2 at 3.37 Å)"}, "lowest_mixture_of_other_formulas": [{"formula": "Ca3Ga5", "space_group": "Cmcm", "share_of_atoms": 0.571, "formation_energy_eV_per_atom": -0.588, "structure_is_from": "the Materials Project"}, {"formula": "CaGa", "space_group": "Cmcm", "share_of_atoms": 0.429, "formation_energy_eV_per_atom": -0.534, "structure_is_from": "the Materials Project"}], "energy_above_that_mixture_meV_per_atom": 12}, "notes_on_the_results": {"notes": ["The relaxed crystal is itself among the listed phases, one from Alexandria.", "No lower state came from starting with parallel or opposed spins."]}, "run_times": {"relaxation_and_ground_state": ["The learned potential PET-MAD, first guess at the structure, which DFT may not use (7 atoms): 20 s on 4 vCPUs (AMD EPYC).", "r²SCAN single point, 8 runs (7 atoms): from 12 s (200 k-points, light settings) to 34 s (200 k-points, spin-polarised, light settings) on 4 vCPUs (AMD EPYC), summing to 2.9 min.", "r²SCAN single point, 2 runs (14 atoms, 100 k-points, spin-polarised, light settings): 12 to 13 s each on 16 vCPUs (AMD EPYC).", "r²SCAN relaxation, 2 runs (7 atoms): 15 s (243 k-points, 8 steps) and 22 s (512 k-points, 7 steps) on 16 vCPUs (AMD EPYC).", "r²SCAN single point with band energies (7 atoms, 243 k-points, bands at 220 k-points): 12 s on 16 vCPUs (AMD EPYC).", "Together these used 33 vCPU-minutes."]}}